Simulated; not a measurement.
{"material": "Pm-3m SrMg(110) on Fd-3m HfW₂(110)", "family": "joints between two conductors", "design": {"substrate": "HfW2", "film": "SrMg", "fit": 1}, "method": "One abrupt interface between two stoichiometric slabs in vacuum, at 0 K, with the film strained to the substrate. Indices are on the axes of each space group's standard setting. Each crystal was relaxed beforehand in r²SCAN+rVV10 in VASP. The learned potential PET-MAD ranked its faces and endings, and with D3 chose the arrangement, and but for magnetic metals and some other magnets set the film's thinning and inner displacements and each slab's far face, which DFT holds as they are. r²SCAN+rVV10 in our DFT code (PAW, 480 eV, dipole correction) relaxed up to 6 Å on each side of the interface, and the same atoms of each slab alone, for up to three pairs of endings. The values are those of the pair with the highest work of separation less the cost of its two cuts, which is the potential's less what the bare slabs gain in DFT.", "check_against_measurements": {"summary": "The works were compared with published values for 30 pairs. The 6 pairs of solid elements, whose values rest on estimated surface energies, were 0.27 J/m² off (root mean square), but the 24 of a metal on a carbide, nitride or boride, mostly measured as liquid drops and then raised by 28% (the median by which the solid metals' calculated surface energies exceed their liquids' measured surface tensions), were 1.3 J/m² too high on average, and their differences hardly beat predicting none (1.15 against 1.26 J/m²). The work functions of 41 faces, nearly all of elements, were 0.31 eV off, and 0.11 eV too low on average. Works between other compounds, and the distance, are unchecked. About a fifth of the library was added after this comparison: most of its magnets, ordered alloys and semimetals, every crystal of over 24 atoms, and those with Pr, Nd or a noble gas.", "properties": {"work of separation": {"bar": "missed, with an error in a change of 1.18 J/m², against a bar of 0.45 and 1.44 for predicting no change", "least_change_taken_as_resolved": "1.45 J/m²"}, "contact potential": {"bar": "missed, with an error in a change of 0.41 eV, against a bar of 0.30 and 0.82 for predicting no change", "least_change_taken_as_resolved": "0.45 eV"}}}, "warnings": ["Nothing tests how far the two crystals would react in time, or whether this interface could be grown. Other faces, endings or oxygen contents can give very different values."], "caution": "Some of these results are doubtful; see the notes after them.", "substrate": {"formula": "HfW2", "space_group": "Fd-3m", "lattice_lengths_A": [7.558, 7.558, 7.558], "face": "(110)", "cells_in_the_ending": 1, "outer_planes_before_relaxing": "W₂, Hf₂W₂ at 1.3 Å, W₂ at 2.7 Å", "on_the_relaxed_bare_face": "each element's outermost atom lies at a depth of 0.0 Å for W and 1.2 Å for Hf", "bare_work_function_eV": 3.71}, "film": {"formula": "SrMg", "space_group": "Pm-3m", "lattice_lengths_A": [4.179, 4.179, 4.179], "face": "(110)", "cells_in_the_ending": 1, "outer_planes_before_relaxing": "SrMg, SrMg at 3.0 Å", "on_the_relaxed_bare_face": "each element's outermost atom lies at a depth of 0.0 Å for Sr and 0.1 Å for Mg", "note": "The lattice lengths are the unstrained crystal's, and the bare levels the strained film's.", "bare_work_function_eV": 2.79}, "fit": "3 cells of SrMg(110) on 2 of HfW₂(110), with [1-11] along [001], in 80.8 Å² and 84 atoms; the film is strained by +4.4% and +4.4% in the plane and −2.6% along its normal", "values": {"work_of_separation_J_per_m2": 2.35, "shortest_distance_across_A": 2.83, "contact_potential_eV": -0.92}, "standard_errors": {"work_of_separation_J_per_m2": 0.02, "contact_potential_eV": 0.22, "shortest_distance_across_A": 0.04}, "definitions": {"work_of_separation_J_per_m2": "The energy to part the interface into two relaxed slabs, with the film still strained.", "shortest_distance_across_A": "The shortest distance between an atom of the substrate and one of the film.", "contact_potential_eV": "The film's work function less the substrate's, on the bare faces that join.", "standard_errors": "Rough allowances for tied endings, a field in a slab, charge in r²SCAN's bands or a semimetal's gap on the k-mesh. They aren't statistical, and leave out the method's own error."}, "search": ["the learned potential PET-MAD, with D3's dispersion, relaxed 30 placings of 3 pairs of endings, and has a work of separation of 2.34 J/m² for this one", "HfW₂ ends, before relaxing and in one cell of its face, in W₂, Hf₂W₂ at 1.3 Å, W₂ at 2.7 Å", "SrMg ends, before relaxing and in one cell of its face, in SrMg, SrMg at 3.0 Å"], "other_endings": ["in the same DFT with HfW₂ ending in W, Hf₂W₂ at 1.3 Å, W₂ at 2.7 Å (the cut goes through a plane of W₂, and leaves it partly filled, with W), which ranks 0.02 J/m² behind: contact potential −1.37 eV and work of separation 2.31 J/m², with a bare work function of 4.15 eV for HfW₂ and Sr–W nearest across (its joined cell's furthest atom, of Mg, moved 1.76 Å; less sure, for a rearranged joined cell)", "in the same DFT with HfW₂ ending in Hf₂W₂, W₂ at 1.3 Å, Hf₂W₂ at 2.7 Å, which ranks 0.13 J/m² behind: contact potential −1.43 eV and work of separation 2.21 J/m², with a bare work function of 4.21 eV for HfW₂ and Mg–W nearest across (its joined cell's furthest atom, of Mg, moved 2.08 Å; less sure, for a rearranged joined cell)", "another pair of endings ties with the first, in this ranking or in the potential's alone, so its values could have come first"], "bonding": "shortest distance across 2.83 Å (Mg–W, the film's atom first); contacts within 1.17 times their covalent radii and 0.7 Å of both atoms' shortest: Mg–W 14.9 per nm² at 2.83–3.18 Å, Sr–W 12.4 per nm² at 3.04–3.71 Å, Mg–Hf 3.7 per nm² at 3.14–3.41 Å, Sr–Hf 3.7 per nm² at 3.44–3.68 Å", "structure": {"cell_A": [[0.0, 7.558, 0.0], [-10.689, 0.0, 0.0], [0.0, 0.0, 35.84]], "symbols": "Hf Hf W W W W Hf Hf W W W W Hf Hf W W W W Hf Hf W W W W Hf Hf W W W W Hf Hf W W W W Hf Hf W W W W Hf Hf W W W W Hf Hf W W W W Hf Hf W W W W Sr Mg Sr Mg Sr Mg Sr Mg Sr Mg Sr Mg Sr Mg Sr Mg Sr Mg Sr Mg Sr Mg Sr Mg", "substrate_atoms": 60, "positions_from_the_learned_potential_A": [[-5.34, 1.95, 6.82], [-2.67, 7.5, 6.82], [-1.33, 4.73, 6.75], [-4.0, 4.72, 6.74], [-2.67, 2.83, 7.9], [-5.34, 6.62, 7.9], [-2.67, 5.63, 9.3], [-5.34, 3.81, 9.3], [-4.01, 0.94, 9.3], [-1.34, 0.94, 9.3], [-5.34, 6.62, 10.66], [-2.67, 2.83, 10.66], [-5.34, 1.89, 11.98], [-2.67, 0.0, 11.98], [-1.34, 4.72, 11.98], [-4.01, 4.72, 11.98], [-2.67, 2.83, 13.32], [-5.34, 6.61, 13.32], [-2.68, 5.67, 14.66], [-5.35, 3.78, 14.68], [-4.01, 0.93, 14.63], [-1.34, 0.94, 14.63], [-5.35, 6.63, 16.05], [-2.67, 2.82, 15.97], [-5.34, 1.88, 17.24], [-2.66, 7.54, 17.3], [-1.33, 4.74, 17.32], [-4.03, 4.72, 17.4], [-2.65, 2.77, 18.46], [-5.12, 6.77, 18.57], [-10.69, 1.95, 6.82], [-8.02, 7.5, 6.82], [-6.68, 4.73, 6.75], [-9.35, 4.72, 6.74], [-8.01, 2.83, 7.9], [-10.69, 6.62, 7.9], [-8.02, 5.63, 9.3], [-10.69, 3.81, 9.3], [-9.35, 0.94, 9.3], [-6.68, 0.94, 9.3], [-10.69, 6.62, 10.66], [-8.02, 2.83, 10.66], [0.0, 1.89, 11.98], [-8.02, 0.0, 11.98], [-6.68, 4.72, 11.98], [-9.35, 4.72, 11.98], [-8.02, 2.83, 13.32], [0.0, 6.61, 13.32], [-8.01, 5.67, 14.68], [-10.68, 3.78, 14.66], [-9.35, 0.94, 14.64], [-6.68, 0.93, 14.64], [-10.69, 6.64, 16.01], [-8.02, 2.82, 15.98], [-10.69, 1.9, 17.3], [-8.0, 0.02, 17.31], [-6.67, 4.72, 17.41], [-9.34, 4.77, 17.37], [-8.06, 2.76, 18.5], [-0.05, 6.7, 18.58], [-7.37, 0.81, 29.1], [-0.24, 7.11, 28.97], [-9.15, 5.85, 26.2], [-9.15, 2.08, 26.26], [-7.35, 0.86, 23.37], [-10.66, 6.87, 22.81], [-7.99, 5.76, 20.38], [-9.48, 1.22, 20.39], [-0.25, 3.33, 29.1], [-3.81, 2.07, 28.97], [-2.02, 0.81, 26.2], [-2.02, 4.59, 26.26], [-0.22, 3.29, 23.29], [-3.87, 2.16, 23.57], [-2.23, 0.91, 20.76], [-0.08, 3.82, 19.74], [-3.81, 5.85, 29.1], [-7.37, 4.59, 28.97], [-5.59, 3.33, 26.2], [-5.58, 7.11, 26.26], [-3.9, 5.87, 23.26], [-7.35, 4.53, 23.53], [-5.4, 3.11, 20.42], [-2.62, 5.34, 19.87]], "relaxed_positions_A": [[-5.34, 1.95, 6.82], [-2.67, 7.5, 6.82], [-1.33, 4.73, 6.75], [-4.0, 4.72, 6.74], [-2.67, 2.83, 7.9], [-5.34, 6.62, 7.9], [-2.67, 5.63, 9.3], [-5.34, 3.81, 9.3], [-4.01, 0.94, 9.3], [-1.34, 0.94, 9.3], [-5.34, 6.62, 10.66], [-2.67, 2.83, 10.66], [-5.34, 1.89, 11.98], [-2.67, 0.0, 11.98], [-1.34, 4.72, 11.98], [-4.01, 4.72, 11.98], [-2.67, 2.83, 13.32], [-5.34, 6.61, 13.32], [-2.68, 5.67, 14.65], [-5.35, 3.78, 14.66], [-4.01, 0.94, 14.63], [-1.33, 0.94, 14.63], [-5.35, 6.61, 16.03], [-2.67, 2.83, 15.98], [-5.35, 1.87, 17.22], [-2.68, 7.52, 17.27], [-1.34, 4.72, 17.32], [-4.03, 4.71, 17.41], [-2.65, 2.75, 18.48], [-5.18, 6.72, 18.58], [-10.69, 1.95, 6.82], [-8.02, 7.5, 6.82], [-6.68, 4.73, 6.75], [-9.35, 4.72, 6.74], [-8.01, 2.83, 7.9], [-10.69, 6.62, 7.9], [-8.02, 5.63, 9.3], [-10.69, 3.81, 9.3], [-9.35, 0.94, 9.3], [-6.68, 0.94, 9.3], [-10.69, 6.62, 10.66], [-8.02, 2.83, 10.66], [0.0, 1.89, 11.98], [-8.02, 0.0, 11.98], [-6.68, 4.72, 11.98], [-9.35, 4.72, 11.98], [-8.02, 2.83, 13.32], [0.0, 6.61, 13.32], [-8.02, 5.68, 14.67], [-10.69, 3.79, 14.65], [-9.35, 0.95, 14.65], [-6.68, 0.94, 14.64], [-10.69, 6.62, 16.01], [-8.02, 2.86, 16.0], [-10.69, 1.88, 17.28], [-8.01, 0.03, 17.29], [-6.67, 4.73, 17.42], [-9.35, 4.76, 17.39], [-8.05, 2.81, 18.55], [-0.07, 6.65, 18.61], [-7.34, 0.75, 29.1], [-0.21, 7.04, 28.97], [-9.11, 5.79, 26.21], [-9.11, 2.01, 26.27], [-7.3, 0.79, 23.38], [-10.61, 6.78, 22.77], [-7.94, 5.78, 20.42], [-9.5, 1.19, 20.37], [-0.21, 3.27, 29.1], [-3.77, 2.01, 28.97], [-1.99, 0.75, 26.21], [-1.98, 4.53, 26.27], [-0.18, 3.21, 23.28], [-3.86, 2.08, 23.58], [-2.22, 0.85, 20.81], [-0.07, 3.83, 19.74], [-3.77, 5.78, 29.1], [-7.33, 4.53, 28.97], [-5.55, 3.27, 26.21], [-5.55, 7.05, 26.27], [-3.84, 5.8, 23.3], [-7.31, 4.47, 23.52], [-5.41, 3.02, 20.46], [-2.64, 5.32, 19.87]], "largest_force_eV_per_A": 0.052}, "notes_on_the_results": {"warnings": ["The joined cell has rearranged, moving an atom of Mg in SrMg by 3.4 Å, and another search could end elsewhere.", "The crystals have begun to react or mix, and the values include that. These atoms have lost at least half of their shortest bonds to their own crystal, and are bonded to the other: 1 Mg of SrMg (from Sr to W).", "In the joined cell, through much of the slab of SrMg, some distances between neighbours have changed by about 0.3 Å beyond any strain, so it may no longer have the structure that is named."]}, "run_times": ["structure search with the learned potential PET-MAD and D3 (84 atoms): 182 s on 16 vCPUs (AMD EPYC).", "r²SCAN+rVV10 relaxation of a slab in our DFT code, 7 runs (24 to 84 atoms): 27 to 290 s each on 16 vCPUs (AMD EPYC, Intel Xeon).", "r²SCAN+rVV10 single point of a slab in our DFT code, 7 runs (24 to 84 atoms): 25 to 276 s each on 16 vCPUs (AMD EPYC)."]}